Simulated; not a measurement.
{"formula": "Ca2SnO4", "space_group": "P4_2/ncm", "property": "lattice thermal conductivity", "of": {"temperature_K": 300}, "method": {"name": "harmonic phonons by finite displacements in r²SCAN", "program": "Our DFT code for the forces and phonopy 4.13 for the interpolation, with our own scripts for the force constants and sums", "known_error": "In our tests of r²SCAN, 11 of 136 crystals with a measured structure had an imaginary mode, and in 7 crystals whose lowest mode was at 20i to 73i cm⁻¹, VASP's lay within 9 cm⁻¹ of it."}, "notes": ["The values leave out spin–orbit coupling.", "The remaining notes are on the crystal's structure and ground state.", "The gap in r²SCAN is typically 20 to 30% too narrow, by our tests."], "caution": "Some of these results are doubtful; see the notes after them.", "structure": {"origin_choice": 2, "cell": {"a": 5.722, "c": 11.599}, "sites": [["Ca", "8i", 0.0247, 0.0247, 0.1494], ["Sn", "4c", 0, 0, 0.5], ["O", "4a", 0.75, 0.25, 0], ["O", "4e", 0.25, 0.25, 0.4542], ["O", "8i", 0.0641, 0.0641, 0.6698]], "relaxed_in": "r²SCAN", "starting_structure": "a guess, made by putting other elements into another crystal's structure, and relaxing or resizing it with learned potentials"}, "values": {"conductivity_W_per_m_K": null}, "ground_state": {"method": "r²SCAN", "program": "our DFT code", "energy_above_hull_meV_per_atom": 74, "magnetic_order": "none"}, "notes_on_the_results": {"notes": ["No conductivity was calculated, since the Boltzmann equation needs every phonon to be real.", "There are imaginary modes at 3 of the 6 wavevectors that were calculated. The lowest calculated mode is 124i cm⁻¹ at Z. It has 98% of its kinetic energy on O, and moves the atoms mostly perpendicular to c. O moves furthest. So the crystal would distort at 0 K, unless zero-point motion prevents it. Heat can make such a structure stable, which harmonic phonons can't show.", "The remaining notes are on the crystal's structure and ground state.", "The crystal lies 74 meV per atom above another structure of this formula, a measured one (COD 1529022) in space group Pbam."]}, "run_times": {"this_property": ["Our DFT code, r²SCAN single point (28 atoms, 32 k-points): 17 s on 4 vCPUs (AMD EPYC).", "Our DFT code, r²SCAN single point, 60 runs: from 9 s (28 atoms, 32 k-points) to 24 s (56 atoms, 16 k-points) on 16 vCPUs, summing to 17 min.", "Our DFT code, r²SCAN DFPT permittivity and Born charges with their ground state (28 atoms, 32 k-points, further k-points of its own for the field's response): 26 s on 16 vCPUs (AMD EPYC).", "phonopy, phonon spectrum and thermal properties from given force constants (28 atoms): 7 s on 4 vCPUs (Intel Xeon).", "phonopy, phonon density of states from given force constants (28 atoms): 2 s on 4 vCPUs (AMD EPYC).", "Together these used 4.7 vCPU-hours."]}}